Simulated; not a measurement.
{"formula": "Sc5Ni2As", "space_group": "I4/mcm", "property": "relaxed structure and formation energy", "method": {"name": "r²SCAN", "program": "dft", "known_error": "On alloys and other crystals with few anions or none in our tests, it missed measured formation enthalpies by 0.05 eV per atom and volumes by 1.5% on average. Its competing phases and elements may have used any of our builds. Put on one zero, their energies agreed within 0.13 meV per atom in nine of ten, but about one magnetic run in fifty ended in another state."}, "notes": ["A learned potential took the relaxation's first steps, and DFT finished it. No distortion of lower symmetry was looked for, except any that an order of spins or orbitals brings, so the crystal may be unstable against one.", "The hull is built from a list of measured and predicted phases of these elements, in the same method. Most of those were relaxed by a learned potential and then loosely by DFT, which in a few left the potential's cell as it was.", "In our tests the cohesive energies of 22 transition metals missed by 0.4 eV per atom on average, and a compound carries its elements' errors in proportion.", "The states at the Fermi level are averaged over about 0.1 eV.", "A label such as Sc1 counts that element's sites, in the structure's order.", "The formation energy is relative to hcp Sc (ferromagnetic in r²SCAN, unlike the real metal; the moments lower that metal by about 40 meV per Sc atom), ferromagnetic fcc Ni and black As (not its usual form).", "Our list of phases has no other structure of this formula, so none was compared."], "structure": {"cell": {"a": 6.807, "c": 12.827}, "sites": [["Sc", "4c", 0, 0, 0], ["Sc", "16l", 0.1596, 0.6596, 0.1442], ["Ni", "8h", 0.3679, 0.8679, 0], ["As", "4a", 0, 0, 0.25]], "relaxed_in": "r²SCAN", "before_relaxation": {"source": "a calculated one from the Alexandria database", "space_group": "I4/mcm", "cell": {"a": 6.836, "c": 12.897}, "sites": [["Sc", "4c", 0, 0, 0], ["Sc", "16l", 0.1599, 0.6599, 0.1447], ["Ni", "8h", 0.3679, 0.8679, 0], ["As", "4a", 0, 0, 0.25]]}}, "values": {"formation_energy_eV_per_atom": -0.646, "energy_above_hull_meV_per_atom": 16, "cohesive_energy_eV_per_atom": 4.68, "band_gap_eV": 0.0, "states_at_fermi_level_per_eV_per_atom": 0.53, "unenhanced_sommerfeld_coefficient_mJ_per_K2_per_mol_of_atoms": 1.25, "density_g_per_cm3": 4.66, "volume_Å3_per_atom": 18.58, "magnetic_order": "none", "dimensions_of_bonding": 3, "is_polar": false, "nearest_neighbours_Å": {"Ni–Ni": 2.54, "Sc–Ni": 2.66, "Sc–As": 2.9}, "neighbours": {"Sc1": "4 Ni at 2.66 Å, 8 Sc at 3.16 Å and 2 As at 3.21 Å", "Sc2": "3 Ni (2 at 2.72 and 1 at 2.73 Å), 2 As at 2.90 Å and 11 Sc at 3.07 to 3.70 Å", "Ni": "1 Ni at 2.54 Å and 8 Sc (2 at 2.66, 4 at 2.72 and 2 at 2.73 Å)", "As": "10 Sc (8 at 2.90 and 2 at 3.21 Å)"}, "lowest_mixture_of_other_formulas": [{"formula": "Sc2Ni", "space_group": "Pnma", "share_of_atoms": 0.562, "formation_energy_eV_per_atom": -0.337, "structure_is_by_analogy": true}, {"formula": "Sc3As2", "space_group": "Pnma", "share_of_atoms": 0.312, "formation_energy_eV_per_atom": -1.324, "structure_is_from": "the Materials Project"}, {"formula": "ScNi", "space_group": "Pm-3m", "share_of_atoms": 0.125, "formation_energy_eV_per_atom": -0.466, "structure_is_from": "the Materials Project"}], "energy_above_that_mixture_meV_per_atom": 16}, "notes_on_the_results": {"notes": ["The relaxed crystal is itself among the listed phases, one from Alexandria.", "No lower state came from starting with parallel or opposed spins."]}, "run_times": {"relaxation_and_ground_state": ["The learned potential PET-OMat, first guess at the structure, which DFT may not use (16 atoms): 8 s on 4 vCPUs (Intel Xeon).", "r²SCAN single point, 8 runs (16 atoms): from 15 s (144 k-points, light settings) to 39 s (288 k-points) on 4 vCPUs (Intel Xeon), summing to 3.6 min.", "r²SCAN single point, 4 runs (spin-polarised, light settings): from 24 s to 59 s (both of those: 16 atoms, 147 k-points) on 16 vCPUs, summing to 2.2 min.", "r²SCAN relaxation (16 atoms, 147 k-points, 4 steps): 15 s on 16 vCPUs (Intel Xeon).", "r²SCAN single point with band energies (16 atoms, 147 k-points, bands at 90 k-points): 11 s on 16 vCPUs (Intel Xeon).", "Together these used 58 vCPU-minutes."]}}